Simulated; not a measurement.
{"formula": "VMo4Si3", "space_group": "I4/mcm", "property": "orbital make-up of the electronic states", "method": {"name": "r²SCAN, with Löwdin's projections of the states", "program": "our DFT code", "known_error": "In our tests on 61 crystals, our DFT code and VASP agreed within 0.05 eV on a centre and 1 point on a share nine times in ten, but another choice of orbitals often changes a share by 10 to 60% of itself, and typically moves a centre by 0.1 eV, or by 0.3 for an early metal's d and 0.7 for a metal's p."}, "notes": ["Our DFT code projects the states on free atoms' orbitals, made orthogonal by Löwdin's method, and our own script averages over energy, so counts and shares are approximate.", "A shell's centre is the mean energy of the middle 80% of its filled states, over all its element's atoms, and its marks are the means around their 10% and 90% points. Its count includes its share of the bonds, so a formally empty shell has one too.", "Energies are from the Fermi level, and states are counted down to −17 eV. A shell may have gaps between its marks, so its centre is a mean and needn't be a level. Weight in a distant band can pull a mark far out, and the centre too.", "Densities of states are of both spins, and are converged to about 5%, except beside narrow peaks and in dips. Those at the Fermi level are averaged over about 0.1 eV, so beside a steep edge they take in its tail.", "The rest of the states lies in shells that aren't named, such as most elements' outer s, or in no orbital, as between the atoms. Most metals' empty p shells aren't projected on, so their neighbours' counts and shares take in part of that weight."], "structure": {"cell": {"a": 9.611, "c": 4.809}, "sites": [["V", "4b", 0, 0.5, 0.25], ["Mo", "16k", 0.0784, 0.2257, 0], ["Si", "4a", 0, 0, 0.25], ["Si", "8h", 0.1625, 0.6625, 0]], "relaxed_in": "r²SCAN", "starting_structure": "a calculated one from the Materials Project"}, "values": {"filled_shells": {"V 3d": {"electrons_per_atom": 4.0, "centre_eV": -2.0, "lower_mark_eV": -4.4, "upper_mark_eV": -0.3}, "Mo 4d": {"electrons_per_atom": 5.4, "centre_eV": -2.97, "lower_mark_eV": -6.3, "upper_mark_eV": -0.7}, "Si 3p": {"electrons_per_atom": 2.8, "centre_eV": -4.33, "lower_mark_eV": -7.0, "upper_mark_eV": -2.0}}, "states_at_the_fermi_level_per_eV_per_atom": 0.54, "mean_states_per_eV_per_atom_in_ranges_from_the_fermi_level": {"−1.5 to 0 eV": 0.61, "−0.3 to 0 eV": 0.64, "0 to 0.3 eV": 0.48, "0 to 1.5 eV": 0.72}, "shares_at_the_fermi_level_percent": {"Mo 4d": 67, "V 3d": 23, "Si 3p": 4, "the rest": 6}, "states_at_the_fermi_level_per_eV_per_atom_of_its_element": {"V 3d": 0.99, "Mo 4d": 0.71, "Si 3p": 0.064}}, "ground_state": {"method": "r²SCAN", "program": "our DFT code", "energy_above_hull_meV_per_atom": 0, "magnetic_order": "none"}, "notes_on_the_results": {"notes": ["Within 1.5 eV of the Fermi level the density of states, per eV and atom and averaged over about 0.1 eV, is highest (0.98) at +0.80 eV. Within 1.5 eV of the Fermi level it is lowest (0.45) at +0.15 eV."]}, "run_times": {"this_property": ["Our DFT code, r²SCAN single point with density of states (16 atoms, 8×8×8 k-mesh, 15×15×15 k-mesh for the density of states): 39 s on 16 vCPUs (AMD EPYC)."]}}